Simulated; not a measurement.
{"formula": "W2N", "space_group": "P6_3/mmc", "property": "dilute substitutional solute", "of": {"solute": "Cu"}, "method": {"name": "r²SCAN supercell, relaxed in a fixed cell and corrected for its strain", "program": "dft", "known_error": "In pure non-magnetic metals, plain r²SCAN missed 22 measured heats of solution by 0.13 eV on average and up to 0.5, 32 changes of volume by 0.6 Å³ and up to 3.8, with transition metals' the worst, and 18 bindings with a vacancy by 0.07 eV and up to 0.2, and all three heats at saturation were 0.3 to 0.7 eV too high; no compound was checked."}, "notes": ["One atom of Cu took the place of one of W or N in a supercell of 72 atoms that repeats every 9.9 Å, and the atoms were relaxed in the fixed cell. Each of two unlike sites was calculated.", "No site between the atoms was calculated. Each relaxation kept its starting symmetry, so a lower form with less would have been missed. Zero-point motion and the entropy of vibrations are left out.", "The values leave out spin–orbit coupling."], "values": {"replaces": "W", "heat_of_solution_from_its_element_eV": 0.87, "chemical_potential_of_the_replaced_atom_for_that_heat_from_its_element_eV": 0.0, "heat_of_solution_at_saturation_eV": 0.87, "change_of_volume_Å3_per_solute_atom": -2.4}, "structure": {"cell": {"a": 2.85, "c": 10.33}, "sites": [["W", "4f", "1/3", "2/3", 0.6118], ["N", "2c", "1/3", "2/3", 0.25]], "relaxed_in": "r²SCAN", "starting_structure": "a calculated one from the Alexandria database"}, "ground_state": {"method": "r²SCAN", "program": "dft", "energy_above_hull_meV_per_atom": 72, "magnetic_order": "none"}, "notes_on_the_results": {"notes": ["Its heat of solution on W is 0.87 eV, counted from fcc Cu (space group Fm-3m). By these energies the host can't form from its gas at 1000 K and 1 bar, so that is in the growth that needs the least of it, with a chemical potential, counted from the element at 0 K, of 0.00 eV for W, in equilibrium with elemental W. It would be 5.11 eV on N. None of the compounds of Cu that were calculated would form first in that growth, so the heat at saturation is the same. The higher that is, the less dissolves. The host lies 72 meV per atom above its competing phases, which set the chemical potentials. Its own atoms' are on average that much higher, and one element's may be several times that, which would shift the heats.", "Relaxing moves the nearest atoms: 3 N by 0.09 Å outwards on average. By the cell's stress and the host's bulk modulus, each atom of Cu would shrink the crystal by 2.4 Å³, or 20% of a mean atom's volume. The Cu has next to no moment."]}, "run_times": {"this_property": ["Choice of a supercell: 2 s on 16 vCPUs (AMD EPYC).", "r²SCAN single point, 3 runs (6 atoms, 2,592 k-points): 10 to 12 s each on 4 vCPUs (AMD EPYC), summing to 33 s.", "r²SCAN single point, 4 runs (72 atoms): from 44 s (3×3×3 k-mesh, spin-polarised) to 3.0 min (6×6×6 k-mesh) on 16 vCPUs (AMD EPYC), summing to 7.3 min.", "r²SCAN relaxation in a fixed cell, 4 runs (72 atoms, 3×3×3 k-mesh): from 52 s (6 steps) to 73 s (5 steps) on 16 vCPUs (AMD EPYC), summing to 3.9 min.", "Together these used 3.0 vCPU-hours.", "Its runs, timed or not, include those on the perfect crystal, but not any shared ones behind its elements' energies and its competing phases."]}}